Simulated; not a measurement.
{"formula": "Ca7NbSi4O17F", "space_group": "Pc", "property": "second-order optical susceptibility", "method": {"name": "r²SCAN perturbation theory to third order, for the electrons at low frequency with the ions held", "program": "The DFT code, with our own scripts for the figures over directions", "known_error": "In our tests on 17 crystals with gaps over 1.5 eV in r²SCAN, a main entry was typically 15% from the one measured with infrared light and at worst 3 times it, in NaNO₂, and small entries were far rougher."}, "notes": ["The response has local fields but no excitons, and keeps r²SCAN's own gap, which is about 4.4 eV on its k-mesh, though a mesh can miss the band edges.", "d is half of χ⁽²⁾, in Voigt's notation with x along a, y along b and z normal to both. Symmetry, and Kleinman's at low frequency, gives the entries that aren't listed, and all change sign in the inverted crystal.", "A powder's d is Kurtz and Perry's root mean square over orientations, which ignores phase matching. The largest d is a size, without its sign.", "Miller's ratio is the powder's d over the cube of the mean linear susceptibility.", "The remaining notes are on the crystal's structure and ground state.", "In a wide-gap oxide of Ti, V, Nb, Ta, Mo or W, the gap in r²SCAN is typically 0 to 15% below the measured edge of absorption, by our tests."], "values": {"powder_d_pm_per_V": 0.2, "largest_d_with_pump_and_harmonic_polarised_alike_pm_per_V": 0.28, "light_polarised_for_that_d": "at θ = 49° from z and φ = 120° from x", "d_pm_per_V": {"d11": 0.16, "d13": 0.15, "d32": -0.15, "d33": -0.12, "d12": 0.11, "d31": 0.07}, "refractive_indices_for_light_polarised": {"along b": 1.719, "at θ = 15° from z and φ = 180° from x": 1.728, "at θ = 75° from z and φ = 0° from x": 1.737}, "miller_ratio_pm_per_V": 0.026}, "structure": {"cell": {"a": 7.382, "b": 10.436, "c": 10.824, "beta": 109.7}, "sites": [["Ca", "2a", 0, 0.1197, 0], ["Ca", "2a", 0.1358, 0.3345, 0.7345], ["Ca", "2a", 0.2054, 0.1479, 0.3773], ["Ca", "2a", 0.3299, 0.3643, 0.152], ["Ca", "2a", 0.5132, 0.1294, 0.9783], ["Ca", "2a", 0.647, 0.3466, 0.7478], ["Ca", "2a", 0.7135, 0.1677, 0.3908], ["Nb", "2a", 0.8258, 0.3603, 0.1271], ["Si", "2a", 0.0321, 0.4321, 0.4495], ["Si", "2a", 0.3347, 0.0535, 0.6924], ["Si", "2a", 0.4492, 0.4458, 0.4323], ["Si", "2a", 0.8959, 0.0581, 0.7018], ["O", "2a", 0.0158, 0.2805, 0.4687], ["O", "2a", 0.0565, 0.2629, 0.1862], ["O", "2a", 0.1131, 0.0306, 0.6942], ["O", "2a", 0.2602, 0.4733, 0.4776], ["O", "2a", 0.3155, 0.002, 0.5481], ["O", "2a", 0.3912, 0.2021, 0.727], ["O", "2a", 0.4181, 0.4694, 0.8011], ["O", "2a", 0.4561, 0.0348, 0.3138], ["O", "2a", 0.4541, 0.2974, 0.3941], ["O", "2a", 0.6244, 0.4877, 0.5627], ["O", "2a", 0.6418, 0.271, 0.1788], ["O", "2a", 0.7518, 0.2797, 0.9635], ["O", "2a", 0.7622, 0.0058, 0.5608], ["O", "2a", 0.8745, 0.2091, 0.7253], ["O", "2a", 0.9067, 0.4871, 0.3052], ["O", "2a", 0.9031, 0.0236, 0.3302], ["O", "2a", 1.0053, 0.4953, 0.0756], ["F", "2a", 0.233, 0.2528, 0.9564]], "relaxed_in": "r²SCAN", "starting_structure": "a measured one from the Crystallography Open Database"}, "ground_state": {"method": "r²SCAN", "program": "dft", "energy_above_hull_meV_per_atom": 0, "magnetic_order": "none"}, "run_times": {"this_property": ["r²SCAN DFPT Raman tensors and χ⁽²⁾ with their ground state (60 atoms, 4 k-points, 8-point k-mesh for the density and further k-points of its own for the field's response): 9.8 min on 16 vCPUs (Intel Xeon)."]}}